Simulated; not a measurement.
{"formula": "Rb2HfBr2Cl4", "space_group": "I4/mmm", "property": "band gap", "method": {"name": "HSE06, without phonons or spin–orbit coupling, but for the values that name the coupling", "program": "dft"}, "notes": ["The change that spin–orbit coupling makes to the gap is from HSE06 made self-consistent with it."], "values": {"band_gap_eV": 4.8, "gap_type": "direct", "valence_top_at": "Γ", "conduction_bottom_at": "Γ", "least_direct_gap_eV": 4.8, "band_gap_with_spin_orbit_eV": 4.61, "least_direct_gap_with_spin_orbit_eV": 4.61}, "structure": {"cell": {"a": 7.198, "c": 10.317}, "sites": [["Rb", "4d", 0, 0.5, 0.25], ["Hf", "2a", 0, 0, 0], ["Br", "4e", 0, 0, 0.2534], ["Cl", "8h", 0.2401, 0.2401, 0]], "relaxed_in": "r²SCAN+rVV10", "starting_structure": "a calculated one from the Alexandria database"}, "ground_state": {"method": "r²SCAN+rVV10", "program": "dft", "energy_above_hull_meV_per_atom": 3, "band_gap_eV": 3.96, "band_gap_with_spin_orbit_eV": 3.77, "magnetic_order": "none"}, "notes_on_the_results": {"notes": ["The remaining notes are on the crystal's structure and ground state.", "The crystal's relaxation began in space group C2/m with 9 atoms in the primitive cell, and ended within 0.03 Å of the higher symmetry of space group I4/mmm."], "on_the_method": {"known_error": "In our tests on ten ionic halides to which it gave 4 to 6 eV, HSE06 was 1.1 to 2.6 eV narrower than the measured band gap."}}, "run_times": {"this_property": ["HSE06 single point with band energies (9 atoms, 24 k-points, bands at 4 k-points): 21 s on 16 vCPUs (Intel Xeon).", "HSE06 single point (9 atoms, 16 k-points): 5 s on 16 vCPUs (Intel Xeon).", "HSE06+SOC single point (9 atoms, 16 k-points): 36 s on 16 vCPUs (Intel Xeon).", "Together these used 17 vCPU-minutes."]}}